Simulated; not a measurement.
{"series": "A free film of monoclinic (P2₁/c) Hf0.5Zr0.5O2 with (011) faces, 8 layers of cations thick, at its crystal's own lattice, with n × (HF taken up) on each face of the cell", "what_changes": "the number n", "about": "These values are gathered from the members' own records, and the series may have further members that aren't given here. A pair of members is compared in the methods that have both. The methods disagree on it if two put it in opposite orders, each by more than any stated margin, and it's otherwise too close to tell if one is within that margin. Signs are counted likewise. A percentage is null where the mean size is within the margin. Agreement between methods doesn't show that they're right.", "quantities": [{"quantity": "the mean surface energy of its two faces, against free HF at 0 K, in J/m²", "methods_and_checks": ["Single points, in VASP unless another code is named, on r²SCAN+rVV10 structures that the learned potential PET-MAD searched, at 0 K with static nuclei. One-shot HSE06 is HSE06's energy and levels on r²SCAN+rVV10's orbitals, without self-consistency. It hasn't been checked against measurements. A search with twice the effort, from another seed, found a lower form, by over 0.02 J/m², in 3 of 34 films with an ending or moved ions that keep their phase. The largest gain was 0.09 J/m², or 8% of their mean surface energy. The records give the forms so found, but a film with no such start may have missed as much."], "members": [{"member": "n = 1", "r²SCAN+rVV10": 0.63, "r²SCAN": 0.439, "PBEsol": 0.417, "LDA": 0.507, "one-shot HSE06": 0.361}, {"member": "n = 3", "r²SCAN+rVV10": -0.86, "r²SCAN": -0.961, "PBEsol": -0.864, "LDA": -1.049, "one-shot HSE06": -0.865}], "agreement": {"margin": 0.02, "all methods": {"on_each_member's_sign": {"agree": 2, "disagree": 0}, "on_each_pair's_order": {"agree": 1, "disagree": 0}}, "r²SCAN against r²SCAN+rVV10": {"on_each_member's_sign": {"agree": 2, "disagree": 0}, "on_each_pair's_order": {"agree": 1, "disagree": 0}, "mean_difference": -0.146, "mean_absolute_difference_as_percent_of_the_mean_size": 19.6, "mean_absolute_difference_in_changes_between_members_as_percent_of_their_mean_size": 6.0}, "PBEsol against r²SCAN+rVV10": {"on_each_member's_sign": {"agree": 2, "disagree": 0}, "on_each_pair's_order": {"agree": 1, "disagree": 0}, "mean_difference": -0.109, "mean_absolute_difference_as_percent_of_the_mean_size": 14.6, "mean_absolute_difference_in_changes_between_members_as_percent_of_their_mean_size": 14.0}, "LDA against r²SCAN+rVV10": {"on_each_member's_sign": {"agree": 2, "disagree": 0}, "on_each_pair's_order": {"agree": 1, "disagree": 0}, "mean_difference": -0.156, "mean_absolute_difference_as_percent_of_the_mean_size": 20.9, "mean_absolute_difference_in_changes_between_members_as_percent_of_their_mean_size": 4.4}, "one-shot HSE06 against r²SCAN+rVV10": {"on_each_member's_sign": {"agree": 2, "disagree": 0}, "on_each_pair's_order": {"agree": 1, "disagree": 0}, "mean_difference": -0.137, "mean_absolute_difference_as_percent_of_the_mean_size": 18.4, "mean_absolute_difference_in_changes_between_members_as_percent_of_their_mean_size": 17.7}}}, {"quantity": "the film's energy over the compound's usual crystal, against free HF at 0 K, in meV per cation", "methods_and_checks": ["Single points, in VASP unless another code is named, on r²SCAN+rVV10 structures that the learned potential PET-MAD searched, at 0 K with static nuclei. One-shot HSE06 is HSE06's energy and levels on r²SCAN+rVV10's orbitals, without self-consistency. It hasn't been checked against measurements. A search with twice the effort, from another seed, found a lower form, by over 0.02 J/m², in 3 of 34 films with an ending or moved ions that keep their phase. The largest gain was 0.09 J/m², or 8% of their mean surface energy. The records give the forms so found, but a film with no such start may have missed as much."], "members": [{"member": "n = 1", "r²SCAN+rVV10": 184.9, "r²SCAN": 128.7, "PBEsol": 122.3, "LDA": 148.8, "one-shot HSE06": 105.8}, {"member": "n = 3", "r²SCAN+rVV10": -252.4, "r²SCAN": -282.0, "PBEsol": -253.5, "LDA": -307.7, "one-shot HSE06": -253.7}], "agreement": {"margin": 3.0, "all methods": {"on_each_member's_sign": {"agree": 2, "disagree": 0}, "on_each_pair's_order": {"agree": 1, "disagree": 0}}, "r²SCAN against r²SCAN+rVV10": {"on_each_member's_sign": {"agree": 2, "disagree": 0}, "on_each_pair's_order": {"agree": 1, "disagree": 0}, "mean_difference": -42.9, "mean_absolute_difference_as_percent_of_the_mean_size": 19.6, "mean_absolute_difference_in_changes_between_members_as_percent_of_their_mean_size": 6.1}, "PBEsol against r²SCAN+rVV10": {"on_each_member's_sign": {"agree": 2, "disagree": 0}, "on_each_pair's_order": {"agree": 1, "disagree": 0}, "mean_difference": -31.9, "mean_absolute_difference_as_percent_of_the_mean_size": 14.6, "mean_absolute_difference_in_changes_between_members_as_percent_of_their_mean_size": 14.1}, "LDA against r²SCAN+rVV10": {"on_each_member's_sign": {"agree": 2, "disagree": 0}, "on_each_pair's_order": {"agree": 1, "disagree": 0}, "mean_difference": -45.7, "mean_absolute_difference_as_percent_of_the_mean_size": 20.9, "mean_absolute_difference_in_changes_between_members_as_percent_of_their_mean_size": 4.4}, "one-shot HSE06 against r²SCAN+rVV10": {"on_each_member's_sign": {"agree": 2, "disagree": 0}, "on_each_pair's_order": {"agree": 1, "disagree": 0}, "mean_difference": -40.2, "mean_absolute_difference_as_percent_of_the_mean_size": 18.4, "mean_absolute_difference_in_changes_between_members_as_percent_of_their_mean_size": 17.8}}}, {"quantity": "the film's gap, in eV", "methods_and_checks": ["Single points, in VASP unless another code is named, on r²SCAN+rVV10 structures that the learned potential PET-MAD searched, at 0 K with static nuclei. One-shot HSE06 is HSE06's energy and levels on r²SCAN+rVV10's orbitals, without self-consistency. The crystals' ionisation energies in HSE06, one-shot or self-consistent, against 9 from photoemission on oxides and GaN: 7% off on average (our mark is 10%), and 3 are too large in size; the changes between them are 71% off (mark 50%), and 24 of 27 go the right way. This missed our marks. A search with twice the effort, from another seed, found a lower form, by over 0.02 J/m², in 3 of 34 films with an ending or moved ions that keep their phase. The largest gain was 0.09 J/m², or 8% of their mean surface energy. The records give the forms so found, but a film with no such start may have missed as much. With hydrogen on the faces, the levels depend on which of several nearly tied arrangements is lowest. In 33 of our first 94 watered films with several forms, those within 0.1 eV of each other differed by over 0.5 eV in the vacuum's step, and by up to 1.9 eV, or 30% of an ionisation energy. One-shot gaps are wider than self-consistent ones by 10% in TiO2, 32% in CeO2, and within 5% of them in our other compounds that had both."], "members": [{"member": "n = 1", "r²SCAN+rVV10": 4.39, "one-shot HSE06": 5.59}, {"member": "n = 3", "r²SCAN+rVV10": 4.48, "one-shot HSE06": 5.68}], "agreement": {"margin": 0.05, "one-shot HSE06 against r²SCAN+rVV10": {"on_each_member's_sign": {"agree": 2, "disagree": 0}, "on_each_pair's_order": {"agree": 1, "disagree": 0}, "mean_difference": 1.2, "mean_absolute_difference_as_percent_of_the_mean_size": 27.1, "mean_absolute_difference_in_changes_between_members_as_percent_of_their_mean_size": 0.0}}}, {"quantity": "the crystal's ionisation energy through the film's faces, as their mean, in eV", "methods_and_checks": ["Single points, in VASP unless another code is named, on r²SCAN+rVV10 structures that the learned potential PET-MAD searched, at 0 K with static nuclei. One-shot HSE06 is HSE06's energy and levels on r²SCAN+rVV10's orbitals, without self-consistency. The crystals' ionisation energies in HSE06, one-shot or self-consistent, against 9 from photoemission on oxides and GaN: 7% off on average (our mark is 10%), and 3 are too large in size; the changes between them are 71% off (mark 50%), and 24 of 27 go the right way. This missed our marks. A search with twice the effort, from another seed, found a lower form, by over 0.02 J/m², in 3 of 34 films with an ending or moved ions that keep their phase. The largest gain was 0.09 J/m², or 8% of their mean surface energy. The records give the forms so found, but a film with no such start may have missed as much. With hydrogen on the faces, the levels depend on which of several nearly tied arrangements is lowest. In 33 of our first 94 watered films with several forms, those within 0.1 eV of each other differed by over 0.5 eV in the vacuum's step, and by up to 1.9 eV, or 30% of an ionisation energy. One-shot gaps are wider than self-consistent ones by 10% in TiO2, 32% in CeO2, and within 5% of them in our other compounds that had both."], "members": [{"member": "n = 1", "r²SCAN+rVV10": 7.6, "one-shot HSE06": 8.33}, {"member": "n = 3", "r²SCAN+rVV10": 7.84, "one-shot HSE06": 8.57}], "agreement": {"margin": 0.05, "one-shot HSE06 against r²SCAN+rVV10": {"on_each_member's_sign": {"agree": 2, "disagree": 0}, "on_each_pair's_order": {"agree": 1, "disagree": 0}, "mean_difference": 0.73, "mean_absolute_difference_as_percent_of_the_mean_size": 9.5, "mean_absolute_difference_in_changes_between_members_as_percent_of_their_mean_size": 0.0}}}, {"quantity": "the energy of the change from the bare film, against free HF at 0 K, in eV for each (HF taken up)", "methods_and_checks": ["Single points, in VASP unless another code is named, on r²SCAN+rVV10 structures that the learned potential PET-MAD searched, at 0 K with static nuclei. One-shot HSE06 is HSE06's energy and levels on r²SCAN+rVV10's orbitals, without self-consistency. It hasn't been checked against measurements. A search with twice the effort, from another seed, found a lower form, by over 0.02 J/m², in 3 of 34 films with an ending or moved ions that keep their phase. The largest gain was 0.09 J/m², or 8% of their mean surface energy. The records give the forms so found, but a film with no such start may have missed as much."], "members": [{"member": "n = 1", "r²SCAN+rVV10": -2.951, "r²SCAN": -2.88, "PBEsol": -2.679, "LDA": -2.932, "one-shot HSE06": -2.783}, {"member": "n = 3", "r²SCAN+rVV10": -2.15, "r²SCAN": -2.055, "PBEsol": -1.895, "LDA": -2.195, "one-shot HSE06": -1.886}], "agreement": {"margin": 0.03, "all methods": {"on_each_member's_sign": {"agree": 2, "disagree": 0}, "on_each_pair's_order": {"agree": 1, "disagree": 0}}, "r²SCAN against r²SCAN+rVV10": {"on_each_member's_sign": {"agree": 2, "disagree": 0}, "on_each_pair's_order": {"agree": 1, "disagree": 0}, "mean_difference": 0.083, "mean_absolute_difference_as_percent_of_the_mean_size": 3.3, "mean_absolute_difference_in_changes_between_members_as_percent_of_their_mean_size": 3.0}, "PBEsol against r²SCAN+rVV10": {"on_each_member's_sign": {"agree": 2, "disagree": 0}, "on_each_pair's_order": {"agree": 1, "disagree": 0}, "mean_difference": 0.264, "mean_absolute_difference_as_percent_of_the_mean_size": 10.3, "mean_absolute_difference_in_changes_between_members_as_percent_of_their_mean_size": 2.1}, "LDA against r²SCAN+rVV10": {"on_each_member's_sign": {"agree": 2, "disagree": 0}, "on_each_pair's_order": {"agree": 1, "disagree": 0}, "mean_difference": -0.013, "mean_absolute_difference_as_percent_of_the_mean_size": 1.3, "mean_absolute_difference_in_changes_between_members_as_percent_of_their_mean_size": 8.0}, "one-shot HSE06 against r²SCAN+rVV10": {"on_each_member's_sign": {"agree": 2, "disagree": 0}, "on_each_pair's_order": {"agree": 1, "disagree": 0}, "mean_difference": 0.216, "mean_absolute_difference_as_percent_of_the_mean_size": 8.5, "mean_absolute_difference_in_changes_between_members_as_percent_of_their_mean_size": 12.0}}}, {"quantity": "the mean surface stress, in N/m", "methods_and_checks": ["Single points, in VASP unless another code is named, on r²SCAN+rVV10 structures that the learned potential PET-MAD searched, at 0 K with static nuclei. One-shot HSE06 is HSE06's energy and levels on r²SCAN+rVV10's orbitals, without self-consistency. It hasn't been checked against measurements. A search with twice the effort, from another seed, found a lower form, by over 0.02 J/m², in 3 of 34 films with an ending or moved ions that keep their phase. The largest gain was 0.09 J/m², or 8% of their mean surface energy. The records give the forms so found, but a film with no such start may have missed as much."], "members": [{"member": "n = 1", "r²SCAN+rVV10": -0.05}, {"member": "n = 3", "r²SCAN+rVV10": -0.09}]}]}